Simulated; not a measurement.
{"series": "Guests making the same hops into vacancies of amorphous Ti₄₂C₁₇N₄₁, in which only the guest changes", "guest": "W", "host": "amorphous Ti₄₂C₁₇N₄₁", "what": "One W atom on a site of Ti, hopping into a vacancy of that site's element beside it. A real glass needn't diffuse by vacancies, which can close up, above all when it's warm.", "method": "Plane-wave PAW DFT in our DFT code, in neutral cells at the host's own lattice, with a Gaussian smearing of 0.1 eV and no vibrational terms. r²SCAN relaxed the atoms to about 0.025 eV/Å, and ran climbing-image elastic bands to 0.06, at the one k-point (¼, ¼, ¼) and without the program's default test that a top has only one unstable direction. Its energies are single points with a search for lower electronic states, on a shifted 2×2×2 mesh, with a smooth cutoff centred on 510 eV, and are extrapolated to no smearing. PBEsol and RPBE have the same structures, scaled to the host's volume in that functional, with no relaxation or search of their own, so a very low barrier can come out negative. They start from r²SCAN's state, or for a foreign guest from V to Ni afresh, with a moment on it.", "search": "The learned potential PET-MAD-S 1.6 tried 24 random vacancies, each with up to three of its nearest like atoms. 22 stayed open at both ends of a hop with a barrier, and each took its easiest such hop. r²SCAN ran 12 of them for the host's own atom, and these are among those that it confirmed. So they aren't a fair sample of all its sites, and probably favour that atom over a guest. A guest starts from that atom's band. The potential also relaxed three bowed paths for it, and r²SCAN ran the lowest that went another way, if that was about as low. Other neighbours' hops, and the vacancy's way back round the guest, weren't tried.", "definitions": "The substitution energy is that of exchanging a host atom for the guest, with both elements as reservoirs. It and the binding count from any lower state to which the host relaxed once its atom was put back (host_settled_by_eV). A vacancy's formation energy is against its own element too. The binding is positive where the guest makes the vacancy cheaper to form. The barrier is the path's top over its start. The activation over the host's own atom is the guest's barrier, less that atom's on the same hop and less the binding. An element's reference is its crystal, relaxed in each functional: body-centred cubic W; hexagonal close-packed Ti. A rate is (kT/h) exp(−barrier/kT), with that prefactor assumed, for a guest that is already at the start. It ignores the hop back, and so is no rate of diffusion. Neighbours lie within 0.45 Å of the sum of the two covalent radii. Charges and volumes are Bader's, and are null where the program warned of unstable basins at or beside the guest, and for Be, whose charges proved erratic. Moments are Hirshfeld's, and in a host that is otherwise no magnet a small one on the cell alone may be an artefact. atoms_near lists those within 3.6 Å of the guest, by their x, y and z from it in Å. band is at the one k-point, and gives each image's distance of the guest from its start in Å, and its energy in eV. Of the other bands, an unfinished one was usually stopped as too high, so its top is no saddle, and one to no well ends under 0.05 eV below its top. band's_warnings are the program's own codes. estimated_change_at_a_relaxed_volume_eV comes from the pressures and the bulk modulus, and isn't included in any value.", "lab_check": "This sort of host hasn't been checked. In metallic glasses, changes between guests in the main method's mean activation over the host's own atom missed those in measured activation energies of diffusion by 105% of their size.", "known_errors": "Sites differ, and one guest's barriers in one host scatter by a median 60% of their mean. A missed path leaves a barrier too high. Twice as many bowed paths from another seed moved 48 barriers by a mean of 0.000 eV (0.0% of their mean size). Going from the one k-point to the mesh moved 1309 barriers of voids and vacancies by a mean of 0.05 eV (5% of their mean size), and a 3×3×3 mesh then moved 16 voids' barriers by a mean of 0.02 eV (1% of their mean size). VASP's r²SCAN, on the same structures, differed from 23 barriers by a mean of 0.005 eV (0.5% of their mean size). The test of a top's order left 13 voids' barriers unchanged, 12 of them in metallic glasses. Three more, in trial cells of nitrides, gave no comparison, as the repeat found a lower start. No larger cell was tried.", "the_host": {"cells": "3 periodic cells with no surface, chosen from four or five for a low energy and no strong Bragg peak, though so small a cell can be partly ordered or demixed. Learned potentials quenched them from the melt (NEP89, under 1 GPa, at about 100 K/ps; PET-MAD-S 1.6 at about 800 K/ps), with springs to keep hot anions from pairing. The learned PET-MAD-S 1.6 annealed each briefly and kept whichever of 380 or more local disturbances, swaps of unlike atoms among them, lowered it, and r²SCAN relaxed it to about zero stress. Such a glass can still settle further, and a deposited film can be more porous, less pure or crystalline.", "atoms_in_a_cell": {"C": 20, "N": 50, "Ti": 50}, "in_r²SCAN_without_spin": {"density_g_cm3": 4.28, "one_cell's_rough_bulk_modulus_GPa": 150, "states_at_the_Fermi_level_per_eV_and_atom": 0.25, "mean_Bader_charges_e": {"C": -0.75, "N": -1.59, "Ti": 1.89}}}, "over_the_hops": {"on_Ti_sites": {"substitution_energy_eV": {"count": 4, "mean": {"r²SCAN": 2.52, "PBEsol": 2.16, "RPBE": 2.24}, "r²SCAN's_range": [2.31, 2.67], "r²SCAN's_standard_error": 0.08, "methods'_agreement_beyond_0.05_eV": {"on_each_member's_sign": {"agree": 4, "disagree": 0}, "on_each_pair's_order": {"agree": 4, "disagree": 0, "too_close_to_tell": 2}}}, "binding_to_the_vacancy_eV": {"count": 4, "mean": {"r²SCAN": 0.11, "PBEsol": 0.11, "RPBE": 0.12}, "r²SCAN's_range": [-0.01, 0.25], "r²SCAN's_standard_error": 0.06, "methods'_agreement_beyond_0.05_eV": {"on_each_member's_sign": {"agree": 2, "disagree": 0, "too_close_to_tell": 2}, "on_each_pair's_order": {"agree": 4, "disagree": 0, "too_close_to_tell": 2}}}, "barrier_eV": {"count": 4, "mean": {"r²SCAN": 2.13, "PBEsol": 2.09, "RPBE": 2.04}, "r²SCAN's_range": [1.89, 2.43], "r²SCAN's_standard_error": 0.12, "methods'_agreement_beyond_0.05_eV": {"on_each_member's_sign": {"agree": 4, "disagree": 0}, "on_each_pair's_order": {"agree": 4, "disagree": 1, "too_close_to_tell": 1}}}, "activation_over_the_host's_own_atom_eV": {"count": 4, "mean": {"RPBE": 0.59}, "r²SCAN's_range": [0.35, 0.82], "r²SCAN's_standard_error": 0.1, "methods'_agreement_beyond_0.05_eV": {"on_each_member's_sign": {"agree": 4, "disagree": 0}, "on_each_pair's_order": {"agree": 2, "disagree": 3, "too_close_to_tell": 1}}}}}, "hops": [{"hop": 1, "cell": 1, "between_sites_of": "Ti", "barrier_eV": {"r²SCAN": 2.22, "PBEsol": 2.64, "RPBE": 2.16}, "end_over_start_eV": {"r²SCAN": -0.31, "PBEsol": -0.45, "RPBE": -0.42}, "substitution_energy_eV": {"r²SCAN": 2.56, "PBEsol": 2.17, "RPBE": 2.31}, "binding_to_the_vacancy_eV": {"r²SCAN": 0.17, "PBEsol": 0.19, "RPBE": 0.2}, "activation_over_the_host's_own_atom_eV": {"r²SCAN": 0.35, "PBEsol": 0.8, "RPBE": 0.39}, "barrier_of_the_host's_own_atom_eV": {"r²SCAN": 1.7, "PBEsol": 1.65, "RPBE": 1.57}, "vacancy's_formation_energy_with_no_guest_eV": {"r²SCAN": 4.59, "PBEsol": 5.22, "RPBE": 3.99}, "log10_of_the_hop's_rate_per_s": {"100 °C": {"r²SCAN": -17.2, "PBEsol": -22.7, "RPBE": -16.3, "spread": 6.4}, "400 °C": {"r²SCAN": -3.5, "PBEsol": -6.6, "RPBE": -3.0, "spread": 3.6}}, "in_r²SCAN": {"with_no_vacancy": {"distance_from_the_site_Å": 0.1, "neighbours": {"C": {"count": 1, "shortest_Å": 2.16, "mean_Å": 2.16}, "N": {"count": 5, "shortest_Å": 2.03, "mean_Å": 2.1}, "Ti": {"count": 7, "shortest_Å": 2.63, "mean_Å": 3.04}}, "charge_e": 2.08, "volume_Å³": 12.0, "moment_μB": 0.0}, "at_the_start": {"neighbours": {"C": {"count": 1, "shortest_Å": 2.01, "mean_Å": 2.01}, "N": {"count": 4, "shortest_Å": 1.87, "mean_Å": 2.07}, "Ti": {"count": 7, "shortest_Å": 2.85, "mean_Å": 3.14}}, "charge_e": 2.2, "volume_Å³": 12.3, "moment_μB": 0.0, "atoms_near": "N -0.78 1.17 1.23; N 1.77 0.61 0.00; C 0.49 -1.38 1.38; N -1.54 0.58 -1.29; N -0.44 -1.97 -1.40; Ti 2.60 -1.05 0.53; Ti -0.60 -0.38 -2.76; Ti -2.39 1.69 0.05; Ti 0.23 -2.94 0.05; N 1.02 0.52 -2.74; Ti -1.27 -1.95 2.55; Ti -0.34 3.14 1.38; Ti 2.55 2.42 0.32; N 1.26 3.17 -1.13"}, "at_the_top": {"neighbours": {"C": {"count": 1}, "N": {"count": 2, "shortest_Å": 1.86, "mean_Å": 1.88}, "Ti": {"count": 8, "shortest_Å": 2.91, "mean_Å": 3.29}}, "charge_e": 1.76, "volume_Å³": 16.9, "moment_μB": 0.3, "cell's_moment_μB": 0.1, "moment's_size_in_each_method_μB": {"r²SCAN": 0.3, "PBEsol": 0.0, "RPBE": 0.0}, "atoms_near": "C -0.38 -1.58 0.83; N -1.53 1.05 0.13; N 1.74 0.29 -0.69; Ti -0.41 -2.76 -0.84; N 0.88 2.60 1.12; Ti 1.98 2.21 -0.55; Ti -1.04 2.98 0.34; Ti 2.83 -1.31 -0.93; N 2.46 -1.11 1.87; C -0.88 0.60 3.23; Ti 0.96 -2.50 2.13; Ti -2.64 1.07 1.95; N -2.53 0.38 -2.36; Ti -2.14 -2.20 1.67; N 1.58 -3.00 -1.05; N 0.52 2.93 -1.94; Ti -3.12 1.51 -0.98"}, "moving_most_across_the_top": "the guest", "at_the_end": {"neighbours": {"C": {"count": 2, "shortest_Å": 2.07, "mean_Å": 2.12}, "N": {"count": 3, "mean_Å": 1.99}, "Ti": {"count": 7, "shortest_Å": 2.84, "mean_Å": 3.07}}, "charge_e": 2.12, "volume_Å³": 11.8, "moment_μB": 0.0}, "jump_Å": 2.12, "neighbours_left_behind": 5, "other_atoms_that_moved_over_1_Å": [], "band": [[0.0, 0.0], [0.2, 0.21], [0.5, 0.72], [1.2, 2.22], [2.0, 0.25], [2.1, -0.09], [2.1, -0.33]], "moved_with_spin": false, "rise_in_the_cell's_pressure_from_start_to_top_GPa": 1.66, "estimated_change_at_a_relaxed_volume_eV": {"barrier": -0.14}}}, {"hop": 2, "cell": 2, "between_sites_of": "Ti", "barrier_eV": {"r²SCAN": 2.43, "PBEsol": 2.05, "RPBE": 2.2}, "end_over_start_eV": {"r²SCAN": 1.78, "PBEsol": 1.64, "RPBE": 1.48}, "substitution_energy_eV": {"r²SCAN": 2.31, "PBEsol": 2.03, "RPBE": 2.05}, "binding_to_the_vacancy_eV": {"r²SCAN": -0.01, "PBEsol": 0.02, "RPBE": 0.01}, "activation_over_the_host's_own_atom_eV": {"PBEsol": 0.2, "RPBE": 0.52}, "barrier_of_the_host's_own_atom_eV": {"PBEsol": 1.84, "RPBE": 1.67}, "vacancy's_formation_energy_with_no_guest_eV": {"r²SCAN": 3.32, "PBEsol": 3.8, "RPBE": 2.87}, "log10_of_the_hop's_rate_per_s": {"100 °C": {"r²SCAN": -19.9, "PBEsol": -14.9, "RPBE": -16.9, "spread": 5.0}, "400 °C": {"r²SCAN": -5.0, "PBEsol": -2.2, "RPBE": -3.4, "spread": 2.8}}, "in_r²SCAN": {"with_no_vacancy": {"distance_from_the_site_Å": 0.2, "neighbours": {"C": {"count": 1, "shortest_Å": 1.89, "mean_Å": 1.89}, "N": {"count": 4, "shortest_Å": 1.95, "mean_Å": 2.07}, "Ti": {"count": 10, "shortest_Å": 2.77, "mean_Å": 3.2}}, "charge_e": 1.94, "volume_Å³": 11.6, "moment_μB": 0.0}, "at_the_start": {"neighbours": {"C": {"count": 1, "shortest_Å": 1.92, "mean_Å": 1.92}, "N": {"count": 4, "shortest_Å": 1.89, "mean_Å": 2.03}, "Ti": {"count": 9, "shortest_Å": 2.81, "mean_Å": 3.21}}, "charge_e": 2.15, "volume_Å³": 11.5, "moment_μB": 0.0, "cell's_moment_μB": 0.7, "atoms_near": "N -0.65 -1.46 -1.00; C -1.23 1.31 -0.68; N -1.09 -0.44 1.68; N 1.76 -0.39 1.02; N 1.23 0.55 -1.62; Ti -0.32 0.54 -2.74; Ti -2.24 -1.76 0.33; Ti -2.53 0.92 1.12; Ti 0.72 -1.53 2.48; N 1.27 2.76 0.06; C -2.13 2.28 -0.89; N 1.96 -2.30 -1.33; N -0.27 -3.11 1.11; Ti 2.64 1.80 -0.90; Ti 3.16 -1.14 -0.24; Ti 0.21 -3.35 -0.84; Ti -0.42 3.38 0.66"}, "at_the_top": {"neighbours": {"C": {"count": 1, "shortest_Å": 1.92, "mean_Å": 1.92}, "N": {"count": 5, "shortest_Å": 1.92, "mean_Å": 2.25}, "Ti": {"count": 7, "shortest_Å": 2.81, "mean_Å": 3.09}}, "charge_e": 2.13, "volume_Å³": 11.7, "moment_μB": 0.0, "cell's_moment_μB": 0.4}, "moving_most_across_the_top": "the guest", "at_the_end": {"neighbours": {"C": {"count": 2, "shortest_Å": 2.25, "mean_Å": 2.32}, "N": {"count": 5, "shortest_Å": 2.0, "mean_Å": 2.12}, "Ti": {"count": 8, "shortest_Å": 2.84, "mean_Å": 3.13}}, "charge_e": 2.03, "volume_Å³": 12.0, "moment_μB": 0.3, "cell's_moment_μB": 0.1, "moment's_size_in_each_method_μB": {"r²SCAN": 0.3, "PBEsol": 0.0, "RPBE": 0.0}}, "jump_Å": 2.62, "neighbours_left_behind": 9, "other_atoms_that_moved_over_1_Å": [], "band": [[0.0, 0.0], [0.3, 0.62], [1.2, 2.43], [1.4, 2.34], [2.1, 2.26], [2.0, 1.89], [2.5, 1.9], [2.5, 1.69], [2.5, 1.64], [2.6], [2.6, 1.75]], "band's_warnings": ["neb_end_point"], "moved_with_spin": false, "rise_in_the_cell's_pressure_from_start_to_top_GPa": -0.17, "estimated_change_at_a_relaxed_volume_eV": {"barrier": 0.0}}}, {"hop": 3, "cell": 2, "between_sites_of": "Ti", "barrier_eV": {"r²SCAN": 1.89, "PBEsol": 1.82, "RPBE": 1.77}, "end_over_start_eV": {"r²SCAN": -0.35, "PBEsol": -0.41, "RPBE": -0.25}, "substitution_energy_eV": {"r²SCAN": 2.52, "PBEsol": 2.18, "RPBE": 2.24}, "binding_to_the_vacancy_eV": {"r²SCAN": 0.25, "PBEsol": 0.23, "RPBE": 0.2}, "activation_over_the_host's_own_atom_eV": {"r²SCAN": 0.82, "PBEsol": 0.72, "RPBE": 0.75}, "barrier_of_the_host's_own_atom_eV": {"r²SCAN": 0.81, "PBEsol": 0.87, "RPBE": 0.83}, "vacancy's_formation_energy_with_no_guest_eV": {"r²SCAN": 4.2, "PBEsol": 4.57, "RPBE": 3.5}, "log10_of_the_hop's_rate_per_s": {"100 °C": {"r²SCAN": -12.6, "PBEsol": -11.7, "RPBE": -11.1, "spread": 1.5}, "400 °C": {"r²SCAN": -1.0, "PBEsol": -0.5, "RPBE": -0.1, "spread": 0.9}}, "in_r²SCAN": {"with_no_vacancy": {"distance_from_the_site_Å": 0.1, "neighbours": {"C": {"count": 2, "shortest_Å": 2.23, "mean_Å": 2.26}, "N": {"count": 5, "shortest_Å": 2.09, "mean_Å": 2.17}, "Ti": {"count": 9, "shortest_Å": 2.68, "mean_Å": 2.97}}, "charge_e": 1.57, "volume_Å³": 12.3, "moment_μB": 0.0}, "at_the_start": {"neighbours": {"C": {"count": 2, "shortest_Å": 2.12, "mean_Å": 2.22}, "N": {"count": 5, "shortest_Å": 2.1, "mean_Å": 2.19}, "Ti": {"count": 8, "shortest_Å": 2.68, "mean_Å": 2.99}}, "charge_e": 1.64, "volume_Å³": 12.6, "moment_μB": 0.0, "atoms_near": "N -1.28 1.63 -0.34; C 1.74 -0.64 -1.03; N -0.96 -1.69 0.85; N -1.42 -0.68 -1.52; N 1.14 -0.92 1.66; C -1.39 -0.71 1.72; N 1.03 1.75 1.14; Ti 0.07 0.65 2.60; Ti 1.01 -2.52 0.19; Ti -1.05 1.29 -2.31; Ti -2.56 0.99 1.05; N 2.69 -1.37 -0.56; Ti -0.45 2.97 0.90; Ti -1.82 -2.46 -0.74; Ti -0.04 -1.60 -2.78; Ti 1.79 0.74 -2.64; N -1.51 2.04 2.32; N -0.18 -3.18 -1.33"}, "at_the_top": {"neighbours": {"C": {"count": 1, "shortest_Å": 2.2, "mean_Å": 2.2}, "N": {"count": 4, "shortest_Å": 1.92, "mean_Å": 2.04}, "Ti": {"count": 7, "shortest_Å": 2.76, "mean_Å": 3.13}}, "charge_e": 1.8, "volume_Å³": 13.9, "moment_μB": 0.2, "cell's_moment_μB": 0.5, "atoms_near": "N -0.19 -1.32 1.38; N -0.17 1.53 1.29; N -1.91 0.68 -0.43; N 1.15 -1.63 -0.80; C 0.10 -1.44 -1.66; Ti -1.44 0.12 2.35; N 2.67 1.03 0.02; Ti -0.51 -2.85 -0.13; Ti 0.43 0.21 -2.95; Ti 1.61 2.32 1.04; Ti -1.74 2.49 0.72; N -2.40 -2.20 0.67; C -2.80 -1.32 1.64; Ti -2.45 0.56 -2.50; C 2.23 -0.01 2.77; Ti 1.02 -1.95 2.81"}, "moving_most_across_the_top": "the guest", "at_the_end": {"neighbours": {"C": {"count": 3, "shortest_Å": 2.1, "mean_Å": 2.21}, "N": {"count": 4, "shortest_Å": 2.05, "mean_Å": 2.08}, "Ti": {"count": 7, "shortest_Å": 2.75, "mean_Å": 3.06}}, "charge_e": 1.96, "volume_Å³": 11.7, "moment_μB": 0.0}, "jump_Å": 2.54, "neighbours_left_behind": 9, "other_atoms_that_moved_over_1_Å": [], "band": [[0.0, 0.0], [0.5, 0.88], [1.0, 1.75], [1.5, 1.88], [2.0, 1.58], [2.2, 1.02], [2.6, -0.2], [2.5, -0.39]], "moved_with_spin": false, "rise_in_the_cell's_pressure_from_start_to_top_GPa": -0.01, "estimated_change_at_a_relaxed_volume_eV": {"barrier": 0.0}}}, {"hop": 4, "cell": 3, "between_sites_of": "Ti", "barrier_eV": {"r²SCAN": 2.0, "PBEsol": 1.85, "RPBE": 2.02}, "end_over_start_eV": {"r²SCAN": 0.53, "PBEsol": 0.4, "RPBE": 0.63}, "substitution_energy_eV": {"r²SCAN": 2.67, "PBEsol": 2.28, "RPBE": 2.35}, "binding_to_the_vacancy_eV": {"r²SCAN": 0.04, "PBEsol": 0.01, "RPBE": 0.09}, "activation_over_the_host's_own_atom_eV": {"r²SCAN": 0.67, "PBEsol": 0.7, "RPBE": 0.68}, "barrier_of_the_host's_own_atom_eV": {"r²SCAN": 1.29, "PBEsol": 1.15, "RPBE": 1.25}, "vacancy's_formation_energy_with_no_guest_eV": {"r²SCAN": 3.02, "PBEsol": 3.43, "RPBE": 2.49}, "log10_of_the_hop's_rate_per_s": {"100 °C": {"r²SCAN": -14.1, "PBEsol": -12.1, "RPBE": -14.4, "spread": 2.3}, "400 °C": {"r²SCAN": -1.8, "PBEsol": -0.7, "RPBE": -2.0, "spread": 1.3}}, "in_r²SCAN": {"with_no_vacancy": {"distance_from_the_site_Å": 0.0, "neighbours": {"C": {"count": 3, "shortest_Å": 2.05, "mean_Å": 2.15}, "N": {"count": 4, "shortest_Å": 1.9, "mean_Å": 2.13}, "Ti": {"count": 6, "shortest_Å": 2.77, "mean_Å": 2.96}}, "charge_e": 1.94, "volume_Å³": 11.7, "moment_μB": 0.0, "cell's_moment_μB": 0.5}, "at_the_start": {"neighbours": {"C": {"count": 3, "shortest_Å": 2.06, "mean_Å": 2.09}, "N": {"count": 3, "shortest_Å": 1.86, "mean_Å": 2.01}, "Ti": {"count": 6, "shortest_Å": 2.82, "mean_Å": 3.1}}, "charge_e": 2.08, "volume_Å³": 11.9, "moment_μB": 0.0, "atoms_near": "N -1.69 0.77 0.09; N 0.82 1.45 -0.95; C 1.31 -0.22 1.56; C -0.84 -1.92 -0.03; C -0.51 -1.48 -1.45; N 2.02 -0.86 0.57; Ti -0.97 2.55 -0.69; Ti 1.09 -2.64 -0.17; Ti -2.64 -1.04 -0.50; N 0.31 2.43 1.70; Ti 2.01 2.16 0.72; Ti 0.73 1.00 3.12"}, "at_the_top": {"neighbours": {"C": {"count": 2, "shortest_Å": 2.04, "mean_Å": 2.07}, "N": {"count": 4, "shortest_Å": 1.92, "mean_Å": 2.18}, "Ti": {"count": 9, "shortest_Å": 2.72, "mean_Å": 3.21}}, "charge_e": 1.82, "volume_Å³": 12.9, "moment_μB": 0.0, "atoms_near": "N 0.08 1.85 0.49; N 1.39 -1.38 -0.32; C -1.75 -1.03 -0.21; C -1.33 -1.15 1.14; N -0.07 -0.21 -2.32; N 1.21 -0.14 2.18; Ti 0.48 -2.16 1.58; Ti 0.01 -2.26 -1.53; Ti -2.06 -0.11 -1.93; Ti 2.83 -0.76 0.99; N 1.60 2.07 -1.92; Ti 1.22 2.04 2.21; C 0.57 0.25 3.29; Ti -1.45 2.87 1.25; C 0.54 -1.07 -3.24; N -0.11 -3.51 0.24; Ti 1.11 3.36 -0.48; N -2.63 1.17 2.14"}, "moving_most_across_the_top": "the guest", "at_the_end": {"neighbours": {"C": {"count": 1, "shortest_Å": 2.35, "mean_Å": 2.35}, "N": {"count": 4, "shortest_Å": 1.92, "mean_Å": 2.03}, "Ti": {"count": 8, "shortest_Å": 2.73, "mean_Å": 3.0}}, "charge_e": 1.56, "volume_Å³": 13.9, "moment_μB": 0.0}, "jump_Å": 2.73, "neighbours_left_behind": 7, "other_atoms_that_moved_over_1_Å": [], "band": [[0.0, 0.0], [0.1, 0.06], [0.1, 0.28], [0.4, 1.03], [1.1, 1.53], [1.4, 1.66], [1.6, 1.73], [1.8, 2.06], [2.2, 1.95], [2.6, 0.89], [2.7]], "moved_with_spin": false, "rise_in_the_cell's_pressure_from_start_to_top_GPa": -0.96, "estimated_change_at_a_relaxed_volume_eV": {"barrier": -0.01}}}], "run_times": ["r²SCAN relaxations and elastic bands in our DFT code, for a hop into a vacancy, 8 runs (119 atoms): 29 to 100 s each on one H200.", "searches for lower electronic states, and single points in r²SCAN, PBEsol and RPBE, in our DFT code, 12 runs (119 to 120 atoms): 26 to 102 s each on one H200.", "a search for paths on the learned potential PET-MAD-S 1.6, 4 runs (119 atoms): 954 to 1,011 s each on 4 vCPUs (AMD EPYC).", "r²SCAN relaxations in our DFT code, of a guest on the host's site, 4 runs (120 atoms): 112 to 183 s each on 8 vCPUs (AMD EPYC).", "searches for lower electronic states, and single points in r²SCAN, PBEsol and RPBE, in our DFT code, 3 runs (120 atoms): 670 to 1,167 s each on 16 vCPUs (AMD EPYC).", "r²SCAN relaxation of an element's crystal in our DFT code, 2 runs (1 to 2 atoms): 9 to 12 s each on 8 vCPUs (AMD EPYC).", "PBEsol relaxation of an element's crystal in our DFT code, 2 runs (1 to 2 atoms): 7 to 8 s each on 8 vCPUs (AMD EPYC).", "RPBE relaxation of an element's crystal in our DFT code, 2 runs (1 to 2 atoms): 8 s each on 8 vCPUs (AMD EPYC)."]}